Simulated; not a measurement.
{"property": "core-level binding energies and their shifts (XPS)", "surface": "bare Cu(111)", "species": "AlMe2Cl (chlorodimethylaluminium), adsorbed whole. Its Cl is bonded to 1 Cu of the surface; its Al is bonded to 3 Cu of the surface.", "structure_from": "r²SCAN+rVV10 in our DFT code relaxed it, after a search with a learned potential. It's the lowest structure found in which the adsorbate stays whole, and its reactions, which may lead lower, weren't searched for. In that functional it lies at -1.32 eV from the clean slab and the free adsorbate.", "series": ["Core levels after adsorption of the methylaluminium chlorides on bare Cu(111), changing the number of Cl", "Core levels after adsorption of compounds of Al on bare Cu(111), changing the ligands", "Core levels after adsorption of the compounds MMe2Cl on bare Cu(111), changing the central atom M", "Core levels after adsorption of AlMe2Cl on the close-packed faces of bare metals, changing the metal", "Core levels after adsorption of AlMe2Cl on bare Cu, changing the face", "Core levels after adsorption of AlMe2Cl on the metals, nitrides and oxides that meet in selective deposition, changing the surface"], "slab": "The slab was cut from the bulk crystal, with 4 atomic layers. The lowest 2 are held at the bulk's places. Here its cell has 64 Cu, Al, 2 C, 6 H and Cl in all, on 0.88 nm², which makes 1.14 of the added species per nm².", "definition": "A binding energy is the energy that takes one electron out of that atom's core shell, with the other electrons relaxed and the nuclei held, as in the main line of an X-ray photoelectron spectrum (XPS). It counts from the Fermi level. For a shift from a gas, the clean face's work function is added. A shift is this line less the other, so that a positive one is a higher binding energy. Its initial-state part is the change in the depth of the shell's Kohn–Sham level without a hole, and its final-state part is the rest, which is negative where the hole is better screened. Satellites, multiplets and vibrations are left out.", "method": "Plane-wave PAW DFT in VASP 6.6.1, in r²SCAN, RPBE and PBEsol, all on that one structure, with a cutoff of 450 eV, real-space projectors, Gaussian smearing of 0.15 eV, a shifted 4×4 mesh, and the Coulomb kernel cut off across the vacuum. The PAW files are Cu, Al_GW, C, H and Cl_GW. Each energy is the difference of two self-consistent total energies, with and without the hole (ΔSCF). The hole is spherical and has no spin, and the rest of the core is frozen. The runs have no spin. The electron goes to the Fermi level. Our own classical correction, for a charge and its mirror image with the calculated dipole, takes out the repulsion of the hole's periodic images. Charges are Bader's, from critic2, and count the hole's own. They're only a rough guide to a shift, since a hole makes its atom's basin swell, and the border between two atoms of one element moves easily. So a species' gain of Bader electrons overstates what the hole draws from the slab, most of all where its atom is bonded to the surface. A bond here is a distance within about 0.4 Å of the sum of two covalent radii.", "scale": "The calculation gives only differences, so each functional is made to match one measured line of each element, which no shift depends on: Al 2p3/2 at 72.7 eV from the Fermi level in aluminium (as given by Preobrajenski et al., 2021); Cl 2p3/2 at 207.39 eV in HCl gas (as given by Beach, 1985); C 1s at 290.84 eV in CH4 gas (as given by Wang and Chong, 2025); Cu 2p3/2 at 932.7 eV from the Fermi level in copper (as given by the X-Ray Data Booklet).", "known_errors": "Our lab check was on faces of metals, clean and with atoms or small molecules. r²SCAN missed 19 measured shifts of the substrate's own top atoms by 0.07 eV on average, or 20% of their mean size (RPBE by 0.06 eV and PBEsol by 0.06 eV), and by 0.1 at most, and had the right sign in 15 of the 15 of 0.2 eV or more. It missed 34 binding energies by 0.20 eV on average, or 0.05% (RPBE by 0.26 eV and PBEsol by 0.27 eV), and by 0.7 at most. In a change of those from one species or surface to another it missed by 0.29 eV, or 23% of the changes' mean size. That met our own marks. It had no case like this one, with such a species on this sort of substrate, so these values' errors may be larger. The scale of Al is set in a metallic crystal, and carries over to other materials less well. On such scales r²SCAN's binding energies of gases were off from measurements by -0.1 to +0.1 eV for Sn, -1.2 to -0.3 eV for Ti, -1.1 to -0.3 eV for Cr, +0.3 to +0.4 eV for Fe and +0.2 to +0.9 eV for Co (at most 0.3%), and no other element was tested. A distance between such a line and another element's has that error too, and shifts between like compounds should be surer. On the molecules by which we chose the PAW files, r²SCAN's shifts differed on average from those of all-electron PySCF, whose whole core relaxes, by 0.15 eV for Al (6%; 6 molecules; 0.09 eV in the final-state part alone), 0.09 eV for Cl (3%; 7 molecules; 0.03 eV in the final-state part alone), 0.05 eV for C (1%; 10 molecules; 0.03 eV in the final-state part alone) and 0.09 eV for Cu (16%; 3 molecules; 0.10 eV in the final-state part alone). In tests on Al, Cu or Ru, a line moved by 0.02 eV on average and 0.07 at most with the holes twice as far apart, at the same coverage (6 holes, in PBEsol); by 0.01 eV on average and 0.02 at most with a finer k-mesh (6 holes, in PBEsol); by 0.04 eV on average and 0.14 at most with a cutoff of 600 eV and exact projectors (6 holes, in r²SCAN). At the top of a tall species the holes' distance moved one by 0.11 eV. No thicker slab of a metal was tested. No shift of a surface species from a free molecule was checked against measurements, and such a one also has the error of the face's vacuum level. The lines are for this coverage, and include the field of the species in the other cells. In three PBEsol tests outside metals, a quarter of the coverage moved a line by 0.14 to 0.37 eV, or 14 to 27% of the species' change to the vacuum level. A line also depends on its structure: bonds 0.02 Å shorter moved one molecule's Hf 4f by 0.22 eV.", "substrate": {"about": "Its own lines are of a hole in a supercell of 64 atoms of the bulk crystal, at the slab's calculated lattice. The scales' crystals have lattices of their own, so even a pure metal's line can differ a little from the one that sets its scale.", "binding_energy_eV": {"Cu 2p3/2": {"r²SCAN": 932.8, "RPBE": 932.81, "PBEsol": 932.81}}, "clean_face's_work_function_eV": {"r²SCAN": 4.85, "RPBE": 4.61, "PBEsol": 4.92}, "work_function_with_the_species_in_r²SCAN_eV": 4.83}, "lines": [{"line": "Al 2p3/2", "atom": "Al1", "which_is": "Al in AlMe2Cl, bonded to 2 C and Cl, and to 3 Cu of the surface", "atoms_like_it_with_itself": 1, "bond_lengths_ang": {"C": [1.97, 1.97], "Cl": [2.28], "surface Cu": [2.63, 2.64, 2.8]}, "height_over_the_clean_face's_outermost_heavy_atom_ang": 2.3, "binding_energy_eV": {"r²SCAN": 72.56, "RPBE": 72.61, "PBEsol": 72.54}, "shifts": [{"from": "free AlMe2Cl's Al bonded to 2 C and Cl", "eV": {"r²SCAN": -3.04, "RPBE": -3.12, "PBEsol": -2.9}, "initial-state_part_in_r²SCAN_eV": -0.13, "final-state_part_in_r²SCAN_eV": -2.91}], "in_r²SCAN": {"bader_charge_without_and_with_the_hole_e": [2.17, 1.69], "species'_gain_of_bader_electrons_with_the_hole": 1.09, "correction_for_the_hole's_images_already_included_eV": -0.03}}, {"line": "Cl 2p3/2", "atom": "Cl2", "which_is": "Cl in AlMe2Cl, bonded to Al, and to Cu of the surface", "atoms_like_it_with_itself": 1, "bond_lengths_ang": {"Al": [2.28], "surface Cu": [2.39]}, "height_over_the_clean_face's_outermost_heavy_atom_ang": 2.4, "binding_energy_eV": {"r²SCAN": 198.48, "RPBE": 198.51, "PBEsol": 198.49}, "shifts": [{"from": "free AlMe2Cl's Cl bonded to Al", "eV": {"r²SCAN": -2.03, "RPBE": -2.17, "PBEsol": -1.96}, "initial-state_part_in_r²SCAN_eV": 0.91, "final-state_part_in_r²SCAN_eV": -2.94}], "in_r²SCAN": {"bader_charge_without_and_with_the_hole_e": [-0.73, -0.09], "species'_gain_of_bader_electrons_with_the_hole": 0.52, "correction_for_the_hole's_images_already_included_eV": -0.03}}, {"line": "C 1s", "atom": "C3", "which_is": "C in AlMe2Cl, bonded to 3 H and Al", "atoms_like_it_with_itself": 2, "bond_lengths_ang": {"H": [1.09, 1.09, 1.1], "Al": [1.97]}, "height_over_the_clean_face's_outermost_heavy_atom_ang": 3.0, "binding_energy_eV": {"r²SCAN": 282.78, "RPBE": 282.88, "PBEsol": 282.85}, "shifts": [{"from": "free AlMe2Cl's C bonded to 3 H and Al", "eV": {"r²SCAN": -2.27, "RPBE": -2.39, "PBEsol": -2.22}, "initial-state_part_in_r²SCAN_eV": 0.06, "final-state_part_in_r²SCAN_eV": -2.33}], "in_r²SCAN": {"bader_charge_without_and_with_the_hole_e": [-0.73, -1.37], "species'_gain_of_bader_electrons_with_the_hole": 0.47, "correction_for_the_hole's_images_already_included_eV": -0.1}}, {"line": "Cu 2p3/2", "atom": "Cu4", "which_is": "surface Cu bonded to 9 Cu, and to Cl and Al of the species", "atoms_like_it_with_itself": 1, "bond_lengths_ang": {"Cu": "2.53 to 2.56", "species Cl": [2.39], "species Al": [2.8]}, "height_over_the_clean_face's_outermost_heavy_atom_ang": 0.1, "binding_energy_eV": {"r²SCAN": 932.69, "RPBE": 932.69, "PBEsol": 932.7}, "shifts": [{"from": "the substrate's own line", "eV": {"r²SCAN": -0.11, "RPBE": -0.12, "PBEsol": -0.11}, "initial-state_part_in_r²SCAN_eV": -0.09, "final-state_part_in_r²SCAN_eV": -0.02}], "in_r²SCAN": {"bader_charge_without_and_with_the_hole_e": [0.08, 0.59], "correction_for_the_hole's_images_already_included_eV": 0.0}}, {"line": "Cu 2p3/2", "atom": "Cu5", "which_is": "surface Cu bonded to 9 Cu, and to Al of the species", "atoms_like_it_with_itself": 2, "bond_lengths_ang": {"Cu": "2.50 to 2.54", "species Al": [2.64]}, "height_over_the_clean_face's_outermost_heavy_atom_ang": 0.0, "binding_energy_eV": {"r²SCAN": 932.74, "RPBE": 932.74, "PBEsol": 932.74}, "shifts": [{"from": "the substrate's own line", "eV": {"r²SCAN": -0.06, "RPBE": -0.07, "PBEsol": -0.07}, "initial-state_part_in_r²SCAN_eV": -0.1, "final-state_part_in_r²SCAN_eV": 0.04}], "in_r²SCAN": {"bader_charge_without_and_with_the_hole_e": [-0.16, 0.35], "correction_for_the_hole's_images_already_included_eV": 0.0}}], "agreement_of_the_functionals": {"shifts_whose_sign_they_agree_on": 4, "shifts_whose_sign_they_disagree_on": 0, "other_shifts_within_0.1_eV_of_zero_in_one_or_more": 1, "their_mean_span": "0.12 eV, or 8% of the shifts' mean size"}, "clean_face's_top_atoms'_binding_energies_in_r²SCAN_eV": ["Cu bonded to 9 Cu, 0.0 Å deep: 932.48", "Cu bonded to 12 Cu, 2.0 Å deep: 932.77"], "structure": {"about": "In Å, with z along the outward normal. The atoms with lines are numbered, and the rest of the species and the slab's nearest atoms follow.", "cell_ang": [[10.07, 0.0, 0.0], [-5.035, 8.721, 0.0], [0.0, 0.0, 21.0]], "atoms": ["Al1 0.00 0.00 0.00", "Cl2 -1.98 -1.11 0.15", "C3 1.38 -1.18 0.77", "Cu4 -1.52 -0.86 -2.18", "Cu5 -0.25 1.32 -2.27", "C -0.28 1.79 0.77", "H -0.42 1.63 1.84", "H -1.17 2.32 0.40", "H 0.58 2.45 0.64", "H 2.39 -0.78 0.65", "H 1.37 -2.21 0.40", "H 1.17 -1.22 1.85", "Cu -0.27 -0.15 -4.29", "Cu -1.51 2.03 -4.31", "Cu 1.01 2.04 -4.32", "Cu 1.01 -0.85 -2.27", "Cu 2.26 1.32 -2.28", "Cu 1.00 3.50 -2.29", "Cu -1.52 3.50 -2.29", "Cu -4.06 -0.86 -2.29", "Cu -2.79 -3.06 -2.29", "Cu -2.79 1.34 -2.30", "Cu -2.76 -0.15 -4.29", "Cu -0.25 -3.07 -2.30", "Cu -1.51 -2.31 -4.29", "Cu -2.77 5.67 -2.29", "Cu -6.55 -0.86 -2.29", "Cu -0.25 4.22 -4.31", "Cu -7.80 -0.14 -4.32", "Cu -4.02 -2.32 -4.31"]}, "run_times": ["the ground state of a slab in VASP, in PBEsol and then RPBE and then r²SCAN (74 atoms): 4,559 s on 16 vCPUs (AMD EPYC).", "a core hole of a slab in VASP, in PBEsol and then RPBE and then r²SCAN, 5 runs (74 atoms): 1,488 to 2,541 s each on 16 vCPUs (AMD EPYC, Intel Xeon)."]}